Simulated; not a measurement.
{"formula": "Ca2Ir3PdSn4", "space_group": "P-4m2", "property": "relaxed structure and formation energy", "method": {"name": "r²SCAN", "program": "our DFT code", "known_error": "On alloys and other crystals with few anions or none in our tests, it missed measured formation enthalpies by 0.05 eV per atom and volumes by 1.5% on average. Its competing phases and elements may have used any of our builds. Put on one zero, their energies agreed within 0.13 meV per atom in nine of ten, but about one magnetic run in fifty ended in another state."}, "notes": ["A learned potential took the relaxation's first steps, and DFT finished it. No distortion of lower symmetry was looked for, except any that an order of spins or orbitals brings, so the crystal may be unstable against one.", "The values with spin–orbit coupling rest on a further run, with no atom moved. All the others leave it out. In our tests on six compounds, our DFT code and VASP differed by 0.01 eV per atom on average in the coupling's effect on the formation energy.", "The hull is built from a list of measured and predicted phases of these elements, in the same method. Most of those were relaxed by a learned potential and then loosely by DFT, which in a few left the potential's cell as it was.", "In our tests the cohesive energies of 22 transition metals missed by 0.4 eV per atom on average, and a compound carries its elements' errors in proportion.", "The states at the Fermi level are averaged over about 0.1 eV.", "A label such as Ir1 counts that element's sites, in the structure's order.", "Our list of phases has no other structure of this formula, so none was compared.", "r²SCAN puts grey tin, the reference for Sn, about 0.1 eV per atom too far below white tin, the metal (against the real difference in Mehl et al., arXiv:2010.07168). So a metal's formation energy can be about 0.1 eV too high for each Sn atom, as our fit to measured intermetallics also finds, with a wide scatter. That changes its energy above the hull only where elemental Sn is a competing phase."], "values": {"formation_energy_eV_per_atom": -0.544, "energy_above_hull_meV_per_atom": 40, "cohesive_energy_eV_per_atom": 4.81, "band_gap_eV": 0.0, "states_at_fermi_level_per_eV_per_atom": 0.65, "unenhanced_sommerfeld_coefficient_mJ_per_K2_per_mol_of_atoms": 1.54, "density_g_per_cm3": 9.48, "volume_Å3_per_atom": 21.69, "magnetic_order": "none", "formation_energy_with_spin_orbit_eV_per_atom": -0.529, "band_gap_with_spin_orbit_eV": 0.0, "states_at_fermi_level_with_spin_orbit_per_eV_per_atom": 0.64, "dimensions_of_bonding": 3, "is_polar": false, "nearest_neighbours_Å": {"Ir–Sn": 2.59, "Pd–Sn": 2.64, "Ca–Sn": 3.41}, "neighbours": {"Ca": "8 Sn (4 at 3.41 and 4 at 3.54 Å), 6 Ir (4 at 3.42 and 2 at 3.50 Å) and 2 Pd at 3.50 Å [1 more Sn at 4.11 Å]", "Ir1": "4 Sn at 2.64 Å, 4 Pd at 3.16 Å and 4 Ca at 3.50 Å", "Ir2": "5 Sn (1 at 2.59 and 4 at 2.66 Å) and 4 Ca at 3.42 Å", "Pd": "4 Sn at 2.64 Å, 4 Ir at 3.16 Å and 4 Ca at 3.50 Å", "Sn1 and Sn2": "4 Ir at 2.66 Å, 4 Sn at 3.16 Å and 4 Ca at 3.54 Å [distorted cuboctahedron]", "Sn3": "3 Ir (1 at 2.59 and 2 at 2.64 Å), 2 Pd at 2.64 Å and 4 Ca at 3.41 Å"}, "lowest_mixture_of_other_formulas": [{"formula": "CaIr4Sn6", "space_group": "I-42m", "share_of_atoms": 0.55, "formation_energy_eV_per_atom": -0.454, "structure_is_from": "OQMD"}, {"formula": "CaPdSn", "space_group": "Pnma", "share_of_atoms": 0.3, "formation_energy_eV_per_atom": -0.843, "structure_is_from": "the Materials Project"}, {"formula": "CaIr2", "space_group": "P6_3/mmc", "share_of_atoms": 0.15, "formation_energy_eV_per_atom": -0.545, "structure_is_by_analogy": true}], "energy_above_that_mixture_meV_per_atom": 40}, "structure": {"cell": {"a": 4.463, "c": 10.887}, "sites": [["Ca", "2g", 0, 0.5, 0.2475], ["Ir", "1a", 0, 0, 0], ["Ir", "2g", 0, 0.5, 0.6325], ["Pd", "1b", 0.5, 0.5, 0], ["Sn", "1c", 0.5, 0.5, 0.5], ["Sn", "1d", 0, 0, 0.5], ["Sn", "2g", 0, 0.5, 0.8701]], "relaxed_in": "r²SCAN", "before_relaxation": {"source": "a calculated one from the Alexandria database", "space_group": "P-4m2", "cell": {"a": 4.487, "c": 11.022}, "sites": [["Ca", "2g", 0, 0.5, 0.248], ["Ir", "1a", 0, 0, 0], ["Ir", "2g", 0, 0.5, 0.6326], ["Pd", "1b", 0.5, 0.5, 0], ["Sn", "1c", 0.5, 0.5, 0.5], ["Sn", "1d", 0, 0, 0.5], ["Sn", "2g", 0, 0.5, 0.8691]]}}, "notes_on_the_results": {"notes": ["The formation energy is relative to fcc Ca, fcc Ir, fcc Pd (ferromagnetic in r²SCAN, unlike the real metal; the moments lower that metal by about 10 meV per Pd atom) and grey Sn.", "No lower state came from starting with parallel or opposed spins."]}, "run_times": {"relaxation_and_ground_state": ["The learned potential PET-MAD, first guess at the structure, which DFT may not use (10 atoms): 13 s on 4 vCPUs (AMD EPYC).", "Our DFT code, r²SCAN single point, 8 runs: from 17 s (10 atoms, 144 k-points, light settings) to 81 s (20 atoms, 72 k-points, spin-polarised, light settings) on 4 vCPUs (AMD EPYC), summing to 5.0 min.", "Our DFT code, r²SCAN single point (20 atoms, 72 k-points, spin-polarised, light settings): 24 s on 16 vCPUs (AMD EPYC).", "Our DFT code, r²SCAN relaxation (10 atoms, 196 k-points, 5 steps): 14 s on 16 vCPUs (AMD EPYC).", "Our DFT code, r²SCAN single point with band energies (10 atoms, 196 k-points, bands at 121 k-points): 18 s on 16 vCPUs (AMD EPYC).", "Our DFT code, r²SCAN single point with density of states (10 atoms, 147 k-points, 1,176-point k-mesh for the density of states): 18 s on 16 vCPUs (AMD EPYC).", "Our DFT code, r²SCAN+SOC single point with density of states (10 atoms, 147 k-points, 1,176-point k-mesh for the density of states): 57 s on 16 vCPUs (AMD EPYC).", "Together these used 56 vCPU-minutes."]}}